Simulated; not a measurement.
{"formula": "GaP", "space_group": "F-43m", "property": "a dopant's or impurity's charge states, levels and formation energy", "of": {"defect": "Au on Ga's site"}, "series": ["Guests on Ga's site in GaP (F-43m)", "Au on Ga's site in different crystals"], "results": {"r²SCAN": {"method": {"name": "r²SCAN supercell at one k-point, searched from several starting structures in PBEsol, corrected for its size, and set against HSE06's band edges, with the energies of the states that are stable or nearly so from a larger supercell of 128 atoms", "program": "VASP 6.6.1 for the supercells and the alignment of the band edges, and our DFT code for the host's permittivities, gap in HSE06 and competing phases, with our own scripts for the search, the relaxations and the size correction", "known_error": "As it's run here, against 33 measured levels of 4d and 5d metals on a site (21 in Si or Ge), this method was 0.18 eV off on average, or 14% of the gap (35% at worst), and mostly too high, where guessing mid-gap is 26% off. Any that it didn't find in the gap (5) count as at its edge. That passed our mark. The tests of the method as it's run here weren't blind: the calculation, and our rules for which values count, were refined after results on those cases had been seen, though nothing was fitted to them. Formation energies were checked only for 8 interstitial 3d metals in Si, and were 0.43 eV (16%) from measured ones on average, and mostly too low.", "formation_energies": "They are VASP's, all raised by 0.02 eV, which is our DFT code's difference from it on single points at a charge of −1, each with its own elements. That is because VASP's PAW files here are lighter."}, "values": {"host_band_gap_in_HSE06_eV": 2.26, "stable_charges": [0, -1, -2], "further_charges_may_be_stable": true, "transition_levels": [{"charges": "0/-1", "above_valence_band_eV": 0.7, "below_conduction_band_eV": 1.56}, {"charges": "-1/-2", "above_valence_band_eV": 1.24, "below_conduction_band_eV": 1.02}], "formation_energy_with_fermi_level_at_valence_band_top_eV": {"0": 1.79, "-1": 2.49, "-2": 3.73}, "formation_energy_with_fermi_level_in_mid_gap_eV": 1.36, "growth_for_these_energies": {"favours_the_defect": "most", "chemical_potentials_from_elements_at_0_K_eV": {"Au": 0.0, "Ga": -0.74}, "in_equilibrium_with": ["solid AuP from Alexandria"]}, "unpaired_electrons": {"0": 2, "-1": 1, "-2": 0}}, "bader_charges": {"method": "Bader's partition of r²SCAN's density in our DFT code, on VASP's structures and spins, in units of e. They are usually much smaller than formal charges.", "by_the_cell's_charge": {"0": {"guest": -0.16, "atom_that_it_replaces": 0.92, "nearest_neighbours": [{"element": "P", "count": 4, "mean_charge": -0.67, "in_the_perfect_crystal": -0.92}]}, "−1": {"guest": -0.22, "atom_that_it_replaces": 0.92, "nearest_neighbours": [{"element": "P", "count": 4, "mean_charge": -0.72, "in_the_perfect_crystal": -0.92}]}, "−2": {"guest": -0.28, "atom_that_it_replaces": 0.92, "nearest_neighbours": [{"element": "P", "count": 4, "mean_charge": -0.77, "in_the_perfect_crystal": -0.92}]}}}, "second_code": {"method": "Our DFT code repeated the stable states in r²SCAN as single points on VASP's structures and spins, with its own PAW files and its own energies of the elements. It then searched each for a lower electronic state, with the spin free and the atoms held. The structures, the band edges, any change in a larger supercell and any hydrogen-like estimate are taken from the first calculation, so those aren't checked.", "levels_above_valence_band": {"(0/−1)": {"VASP_eV": 0.7, "dft_eV": 0.69, "difference_as_percent_of_the_gap": -0.2}, "(−1/−2)": {"VASP_eV": 1.24, "dft_eV": 1.23, "difference_as_percent_of_the_gap": -0.7}}, "formation_energy_from_the_elements_in_mid_gap": {"VASP_eV": 2.08, "dft_eV": 2.1, "difference_as_percent": 0.9}, "search_by_charge": {"0": "It found no state more than 0.05 eV lower.", "−1": "It found no state more than 0.05 eV lower.", "−2": "It found no state more than 0.05 eV lower."}}, "g0w0": {"method": "Our DFT code ran G₀W₀ from r²SCAN, without spin–orbit coupling, on the host's own cell, with a k-mesh of 4×4×4, and on the defect's closed shells, with the supercell's 54 sites and one k-point. A closed shell's quasiparticle gives the level with the atoms held, and our own code corrects that for the cell's size, taking its charge as a point. VASP's energy of the relaxation that follows is added where an electron leaves, and subtracted where one arrives. A level that takes several electrons at once is the mean of its steps. These levels weren't converged in the cell's size or checked against measurements, and a d or f level can depend strongly on the functional from which G₀W₀ starts.", "host's_gap_eV": 2.4, "levels": {"(−1/−2)": {"r²SCAN's_level_as_percent_of_HSE06's_gap": 55, "G₀W₀'s_level_above_its_valence_band_eV": 1.24, "as_percent_of_its_gap": 52, "steps": [{"from_charge": -2, "to_charge": -1, "G₀W₀'s_level_with_the_atoms_held_eV": 1.27, "r²SCAN's_relaxation_energy_eV": 0.11, "change_in_a_larger_supercell_eV": -0.15}]}}}}, "HSE06": {"method": {"name": "HSE06 supercell at one k-point, with the atoms relaxed from where r²SCAN left them after a search in PBEsol, and from its own state with a further hole, and corrected for its size, with r²SCAN's changes of energy in a larger supercell of 128 atoms", "program": "Our DFT code, after the semilocal runs in VASP 6.6.1, with our own scripts for the search, the relaxations and the size correction", "known_error": "As it's run here, against 33 measured levels of 4d and 5d metals on a site (21 in Si or Ge), this method was 0.12 eV off on average, or 10% of the gap (32% at worst), and mostly too high, where guessing mid-gap is 26% off. Any that it didn't find in the gap (6) count as at its edge. That passed our mark. The tests of the method as it's run here weren't blind: the calculation, and our rules for which values count, were refined after results on those cases had been seen, though nothing was fitted to them."}, "values": {"host_band_gap_eV": 2.26, "stable_charges": [0, -1, -2], "further_charges_may_be_stable": true, "transition_levels": [{"charges": "0/-1", "above_valence_band_eV": 0.61, "below_conduction_band_eV": 1.65}, {"charges": "-1/-2", "above_valence_band_eV": 1.14, "below_conduction_band_eV": 1.12}], "capture_of_a_carrier": {"charge_before": -2, "captures": "hole", "zero_phonon_line_eV": 1.14, "relaxation_energy_eV": 0.15, "mean_phonon_energy_meV": 31, "huang_rhys_factor": 4.9, "classical_barrier_to_nonradiative_capture_eV": 1.59, "emission_peak_if_radiative_eV": 0.99, "emission_width_at_300_K_eV": 0.22}}}, "DD-RSH-CAM": {"method": {"name": "DD-RSH-CAM supercell at one k-point, with the atoms relaxed from where r²SCAN left them after a search in PBEsol, and from its own state with a further hole, and corrected for its size, with r²SCAN's changes of energy in a larger supercell of 128 atoms", "program": "Our DFT code, after the semilocal runs in VASP 6.6.1, with our own scripts for the search, the relaxations and the size correction", "known_error": "As it's run here, against 31 measured levels of 4d and 5d metals on a site (21 in Si or Ge), this method was 0.17 eV off on average, or 13% of the gap (32% at worst), and mostly too high, where guessing mid-gap is 25% off. Any that it didn't find in the gap (6) count as at its edge. That passed our mark. It gave no value for 2 more. The tests of the method as it's run here weren't blind: the calculation, and our rules for which values count, were refined after results on those cases had been seen, though nothing was fitted to them."}, "values": {"host_band_gap_eV": 2.31, "stable_charges": [0, -1, -2], "further_charges_may_be_stable": true, "transition_levels": [{"charges": "0/-1", "above_valence_band_eV": 0.69, "below_conduction_band_eV": 1.62}, {"charges": "-1/-2", "above_valence_band_eV": 1.21, "below_conduction_band_eV": 1.1}], "capture_of_a_carrier": {"charge_before": -2, "captures": "hole", "zero_phonon_line_eV": 1.21, "relaxation_energy_eV": 0.15, "mean_phonon_energy_meV": 31, "huang_rhys_factor": 4.9, "classical_barrier_to_nonradiative_capture_eV": 1.83, "emission_peak_if_radiative_eV": 1.06, "emission_width_at_300_K_eV": 0.22}}}}, "formation_energy_from_the_elements_in_mid_gap": {"about": "The guest comes from its element at 0 K, and any atom that it replaces returns to its own, so no compound limits their chemical potentials. The Fermi level is in the middle of HSE06's gap, and each method has its own lowest charge there. The elements have r²SCAN's structures and magnetic orders in each method, but for weak moments and moves worth under 0.05 eV, and any change that r²SCAN found in a larger supercell is added in each, unless the notes on HSE06 say otherwise. Unless it's noted otherwise, the r²SCAN and rev-vdW-DF2 values are VASP's, shifted by our DFT code's difference from it on single points in r²SCAN. The HSE06 value comes from the same code and supercells as its levels, with no dispersion forces. The rev-vdW-DF2 value comes from single points in VASP on r²SCAN's structures and spins, at each charge within 0.5 eV of the lowest in r²SCAN. HSE06's and rev-vdW-DF2's formation energies haven't been checked against measurements.", "r²SCAN": {"program": "VASP, shifted towards our DFT code", "charge": -1, "energy_eV": 2.1}, "HSE06": {"program": "our DFT code", "charge": -1, "energy_eV": 2.26, "by_charge_with_fermi_level_at_valence_band_top_eV": {"0": 2.79, "−1": 3.39, "−2": 4.53}}, "rev-vdW-DF2": {"program": "VASP, shifted towards our DFT code", "charge": -1, "energy_eV": 1.92}, "agreement": {"on_the_sign": "they agree", "spread_eV": 0.34, "spread_as_percent_of_the_mean_size": 16}}, "explaining_quantities": {"about": "These are for the first supercell, and the charges that came out stable, except those whose energy is only an estimate. Each functional relaxes from the last one's structure, and stops once it's predicted to gain under 8 meV more (16 in r²SCAN, after its first step), so distances may be a few hundredths of an Å off its own minimum, or still the last one's. One k-point can split bonds that should be equal, by as much as 6% for a soft centre in a narrow gap, and so a splitting of that size doesn't show a real distortion. A guest's move off its site may be false too. Orbitals are Kohn–Sham ones at the supercell's one k-point, which misses the band edges, and count from that functional's own valence-band top with no correction for the cell's charge, so they aren't transition levels. The nearest atoms needn't all be bonded.", "host_band_edges_on_r²SCAN's_structure_with_the_mean_potentials_aligned": {"r²SCAN": {"valence_band_top_eV": 0.0, "conduction_band_bottom_eV": 1.85}, "HSE06": {"valence_band_top_eV": -0.25, "conduction_band_bottom_eV": 2.01}}, "host_static_permittivity_in_r²SCAN_principal_values": [11.4, 11.4, 11.4], "r²SCAN": {"moments_and_shares": "within VASP's atomic spheres", "nearest_atoms_of_the_replaced_atom_Å": {"P": [2.36, 2.36, 2.36, 2.36]}, "by_charge": {"0": {"nearest_atoms_Å": {"P": [2.38, 2.38, 2.46, 2.46]}, "guest_off_its_site_Å": 0.14, "largest_move_of_a_host_atom_Å": 0.12, "the_cell's_moment_μB": 2, "moment_on_the_guest_μB": 0.31, "highest_filled_orbital": {"eV": 0.17, "percent_on_the_guest": 15}, "lowest_empty_orbital": {"eV": 0.38, "percent_on_the_guest": 30}}, "-1": {"nearest_atoms_Å": {"P": [2.38, 2.39, 2.42, 2.42]}, "guest_off_its_site_Å": 0.06, "largest_move_of_a_host_atom_Å": 0.06, "the_cell's_moment_μB": 1, "moment_on_the_guest_μB": 0.17, "highest_filled_orbital": {"eV": 0.38, "percent_on_the_guest": 22}, "lowest_empty_orbital": {"eV": 0.79, "percent_on_the_guest": 29}}, "-2": {"nearest_atoms_Å": {"P": [2.37, 2.38, 2.41, 2.41]}, "guest_off_its_site_Å": 0.05, "largest_move_of_a_host_atom_Å": 0.06, "the_cell's_moment_μB": 0, "highest_filled_orbital": {"eV": 0.77, "percent_on_the_guest": 30}, "lowest_empty_orbital": {"eV": 2.32, "percent_on_the_guest": 1}}}}, "HSE06": {"moments_and_shares": "Hirshfeld's and Voronoi's, in our DFT code", "nearest_atoms_of_the_replaced_atom_Å": {"P": [2.36, 2.36, 2.36, 2.36]}, "by_charge": {"+1": {"is_settled": false, "nearest_atoms_Å": {"P": [2.36, 2.37, 2.44, 2.44]}, "guest_off_its_site_Å": 0.12, "largest_move_of_a_host_atom_Å": 0.12, "the_cell's_moment_μB": 1, "moment_on_the_guest_μB": 0.26, "highest_filled_orbital": {"eV": -0.19, "percent_on_the_guest": 16}, "lowest_empty_orbital": {"eV": 0.46, "percent_on_the_guest": 12}}, "0": {"nearest_atoms_Å": {"P": [2.36, 2.37, 2.46, 2.46]}, "guest_off_its_site_Å": 0.15, "largest_move_of_a_host_atom_Å": 0.13, "the_cell's_moment_μB": 2, "moment_on_the_guest_μB": 0.42, "highest_filled_orbital": {"eV": 0.07, "percent_on_the_guest": 9}, "lowest_empty_orbital": {"eV": 0.73, "percent_on_the_guest": 22}}, "-1": {"nearest_atoms_Å": {"P": [2.38, 2.38, 2.41, 2.41]}, "guest_off_its_site_Å": 0.07, "largest_move_of_a_host_atom_Å": 0.06, "the_cell's_moment_μB": 1, "moment_on_the_guest_μB": 0.23, "highest_filled_orbital": {"eV": 0.28, "percent_on_the_guest": 14}, "lowest_empty_orbital": {"eV": 1.13, "percent_on_the_guest": 21}}, "-2": {"nearest_atoms_Å": {"P": [2.36, 2.37, 2.4, 2.4]}, "guest_off_its_site_Å": 0.06, "largest_move_of_a_host_atom_Å": 0.06, "the_cell's_moment_μB": 0, "highest_filled_orbital": {"eV": 0.65, "percent_on_the_guest": 20}, "lowest_empty_orbital": {"eV": 2.75, "percent_on_the_guest": 0}}}}, "DD-RSH-CAM": {"moments_and_shares": "Hirshfeld's and Voronoi's, in our DFT code", "nearest_atoms_of_the_replaced_atom_Å": {"P": [2.36, 2.36, 2.36, 2.36]}, "by_charge": {"+1": {"is_settled": false, "nearest_atoms_Å": {"P": [2.37, 2.38, 2.44, 2.44]}, "guest_off_its_site_Å": 0.11, "largest_move_of_a_host_atom_Å": 0.12, "the_cell's_moment_μB": 1, "moment_on_the_guest_μB": 0.25, "highest_filled_orbital": {"eV": -0.17, "percent_on_the_guest": 15}, "lowest_empty_orbital": {"eV": 0.61, "percent_on_the_guest": 11}}, "0": {"nearest_atoms_Å": {"P": [2.37, 2.37, 2.46, 2.46]}, "guest_off_its_site_Å": 0.15, "largest_move_of_a_host_atom_Å": 0.13, "the_cell's_moment_μB": 2, "moment_on_the_guest_μB": 0.4, "highest_filled_orbital": {"eV": 0.07, "percent_on_the_guest": 8}, "lowest_empty_orbital": {"eV": 0.87, "percent_on_the_guest": 20}}, "-1": {"nearest_atoms_Å": {"P": [2.38, 2.38, 2.41, 2.41]}, "guest_off_its_site_Å": 0.07, "largest_move_of_a_host_atom_Å": 0.06, "the_cell's_moment_μB": 1, "moment_on_the_guest_μB": 0.22, "highest_filled_orbital": {"eV": 0.28, "percent_on_the_guest": 13}, "lowest_empty_orbital": {"eV": 1.26, "percent_on_the_guest": 20}}, "-2": {"nearest_atoms_Å": {"P": [2.36, 2.37, 2.4, 2.41]}, "guest_off_its_site_Å": 0.06, "largest_move_of_a_host_atom_Å": 0.06, "the_cell's_moment_μB": 0, "highest_filled_orbital": {"eV": 0.66, "percent_on_the_guest": 18}, "lowest_empty_orbital": {"eV": 2.81, "percent_on_the_guest": 0}}}}}, "structure": {"host": {"relaxed_in": "r²SCAN", "relaxed_by": "our DFT code", "cell": {"a": 5.452}, "sites": [["Ga", "4a", 0, 0, 0], ["P", "4c", 0.25, 0.25, 0.25]], "starting_structure": "a measured one from the Crystallography Open Database"}, "defect_in_r²SCAN": {"supercell_vectors_Å": [[-8.178, 0.0, 8.178], [0.0, 8.178, 8.178], [-8.178, 8.178, 0.0]], "the_16_nearest_atoms_from_the_guest_by_charge_Å": {"0": [["P", -1.44, 1.22, -1.45], ["P", 1.45, 1.2, 1.46], ["P", -1.36, -1.5, 1.39], ["P", 1.39, -1.5, -1.37], ["Ga", -2.73, 2.58, -0.02], ["Ga", -0.02, 2.58, -2.73], ["Ga", 2.74, 2.58, 0.02], ["Ga", 0.02, 2.58, 2.74], ["Ga", -2.72, -0.11, 2.73], ["Ga", 2.74, -0.11, -2.73], ["Ga", -2.76, -0.14, -2.76], ["Ga", 2.78, -0.14, 2.77], ["Ga", -2.71, -2.84, 0.0], ["Ga", 0.0, -2.84, -2.72], ["Ga", 2.73, -2.84, 0.01], ["Ga", 0.01, -2.84, 2.74]], "-1": [["P", -1.4, 1.33, -1.41], ["P", 1.4, 1.32, 1.41], ["P", 1.35, -1.49, -1.35], ["P", -1.35, -1.49, 1.36], ["Ga", -2.71, 2.67, -0.04], ["Ga", 2.69, -0.07, -2.69], ["Ga", -2.69, -0.07, 2.7], ["Ga", 2.72, 2.67, 0.04], ["Ga", -0.03, 2.67, -2.72], ["Ga", 0.04, 2.67, 2.72], ["Ga", -2.72, -0.03, -2.72], ["Ga", 2.72, -0.03, 2.72], ["Ga", 2.72, -2.79, -0.01], ["Ga", -2.72, -2.79, 0.01], ["Ga", 0.01, -2.79, -2.72], ["Ga", -0.01, -2.79, 2.73]], "-2": [["P", -1.38, 1.34, -1.38], ["P", 1.39, 1.33, 1.39], ["P", 1.38, -1.42, -1.37], ["P", -1.37, -1.42, 1.38], ["Ga", -2.71, 2.66, -0.04], ["Ga", -0.04, 2.66, -2.71], ["Ga", 0.05, 2.66, 2.72], ["Ga", 2.72, 2.66, 0.05], ["Ga", -2.71, 0.0, -2.71], ["Ga", 2.71, 0.0, 2.71], ["Ga", 2.72, -0.09, -2.71], ["Ga", -2.71, -0.09, 2.72], ["Ga", 0.05, -2.76, -2.7], ["Ga", -2.7, -2.76, 0.05], ["Ga", 2.71, -2.76, -0.04], ["Ga", -0.04, -2.76, 2.71]]}}}, "notes": {"on all the methods": ["Charges from +2 to −2 were calculated, in a supercell of 54 atoms whose images lie 11.6 Å apart. There, at one mean-value k-point, away from Γ, VASP relaxed 35 defect structures with PBEsol, and then, with r²SCAN, the best at each charge that the defect held. A relaxation stops, often at its first step in the second functional, once it is predicted to gain under 4 meV more in the first or 8 meV in the second (16 after its first step), and that gain is counted. One that runs out of steps may have up to 50 meV left. The size correction (after Kumagai and Oba) uses a static permittivity of 11.4. Of the structures in PBEsol, 20 began from random distortions, at charges of +2, +1, 0, −1 and −2. Where PBEsol left other forms near the best there, the lowest few were relaxed in r²SCAN too. That stage found no clearly lower state that is counted.", "An electron that might trap itself beside it wasn't sought.", "Only the nearest neighbours are listed, so longer bonds may be left out.", "Every value leaves out spin–orbit coupling, which in r²SCAN narrows the host's gap by 0.03 eV (1%). It is strong in the 5d shell of Au, so any level or spin that involves that shell is less sure.", "The host was relaxed with its symmetry kept. On a coarser k-mesh that both codes took, VASP's gap with the supercell's PAW files differs from our DFT code's in HSE06 by +0.000 eV (+0.0%), and in DD-RSH-CAM by +0.011 eV (+0.5%).", "DD-RSH-CAM's share of exact exchange comes from the electronic permittivity in r²SCAN, and wasn't made self-consistent. Fitted to the screening in the random-phase approximation on r²SCAN's bands, its inverse range is 1.25 Å⁻¹.", "The search can still miss a lower structure. In 91 settled defects of a random sample, twelve further random starting structures at each charge that they held lowered the least energy at some Fermi level by over 0.1 eV in 11, in r²SCAN's first supercell. The median of those falls was 0.4 eV (17% of the gap), and the largest 1.9 eV. Counting unstable charges too, 27 of 424 states fell by over 0.1 eV. This record's values include no such further random structures.", "To scale any error here, 0.1 eV is 4.4% of this crystal's gap in HSE06. The tests and other runs of ours that the methods' notes cite mostly used earlier builds of the programs."], "on r²SCAN": ["Aligned by the mean electrostatic potential, HSE06's valence-band top lies 0.25 eV below r²SCAN's, and its conduction-band bottom 0.16 eV above r²SCAN's, whose gap is 1.85 eV with the supercell's settings. Unless it is said below, a deep level stays put while those edges move, so its depth changes by that edge's shift.", "With r²SCAN, VASP also relaxed the states that are stable or nearly so in a larger supercell, of 128 atoms whose images lie 15.4 Å apart, and corrected them likewise. That changed their energies by +0.18 eV at +1, +0.10 eV at 0, +0.11 eV at −1 and −0.03 eV at −2. The results include those changes, while the structures and the relaxation that follows a capture are the first cell's. Any other charge takes the change of the nearest one that was repeated. Counting from the valence-band top, the first cell alone gave (0/−1) at 0.69 eV; (−1/−2) at 1.39 eV. A still larger cell might move (−1/−2) and the formation energy by up to as much again, either way.", "No positive state was found to be stable in the gap (though the crossing (+1/0) lies only 0.23 eV inside the valence band).", "At a charge of 0, with two unpaired electrons and 56% of the atoms' spin on one Au and two P, it has 4 P at 2.38 to 2.46 Å, where Ga had 4 P at 2.36 Å. At a charge of −1, with one unpaired electron and 64% of the atoms' spin on one Au and two P, it has 4 P at 2.38 to 2.42 Å, where Ga had 4 P at 2.36 Å. At a charge of −2, it has 4 P at 2.37 to 2.41 Å, where Ga had 4 P at 2.36 Å.", "Of that relaxation, 0.03 eV is the correction for the cell's size, mostly for the ions' polarisation beyond it. The motion and its forces are only those within the cell. By the forces that set off that motion, the phonons' mean energy is 32 meV, and so the Huang–Rhys factor is 3.4. That makes the band 0.14 eV wide at half its height in the cold, and 0.19 eV at 300 K. The two states' parabolas cross 2.9 eV up, which is the classical barrier to capture without light. Any error in HSE06's gap passes into these energies. Stiff modes rule the phonons' mean energy, so the Huang–Rhys factor is a lower bound. This isn't the light of a transition within Au's own d or f shells, which wasn't calculated. In our tests of an earlier version of this method in GaN, emission peaks were 0.15 to 0.9 eV too low, or 4 to 26% of its gap.", "Where Au has a partly filled d or f shell, its levels are less sure, since r²SCAN misplaces such a shell.", "These numbers aren't settled, and are only for information. With the Fermi level at the valence-band top, the formation energy came out at 2.18 eV at a charge of +2 and 2.02 eV at +1.", "With the Fermi level less than 0.39 eV below the conduction-band bottom its energy is below zero, so it would form until it had pushed the Fermi level back.", "The chemical potentials rest on energies at 0 K in r²SCAN, by our DFT code, of the elements, the host and any competing phases, each relaxed within its symmetry and searched for lower magnetic states in small cells. Those phases were picked from lists of known and predicted crystals by earlier calculations and learned potentials' estimates, so one may have been missed. Unmeasured cells that seem to be only the host with a little of the guest weren't counted.", "The formation energy depends only on the difference between the two chemical potentials, and other pairs may give the same.", "The potentials depend on a compound of which our lists have no measured structure. If it isn't really so stable, the defect would usually cost less."], "on HSE06": ["Our DFT code then relaxed the perfect cell and six of the defect's structures in HSE06, on the same lattice. The perfect cell's atoms hardly moved. The valence-band top is the perfect cell's highest level, moved by HSE06's step from its k-point to the true top, and the gap of 2.3 eV is HSE06's by our DFT code.", "A carrier is widely spread in the hybrid. In so small a cell such a hole's exchange with itself and the size correction tend to make its level too deep, and it may really be shallow. The levels beside a charge of +1 aren't settled.", "A charge of +1 isn't counted, since its last carriers are probably the band's own, which only so small a cell holds near the defect.", "At each structure's end our DFT code searched for a lower electronic state, with the net spin free. The atoms were held in that search, so it can miss a state that is lower only once they have moved. For the states that count it found none more than 0.03 eV lower.", "At a charge of +1 the defect was also relaxed from this hybrid's state at a charge of 0, with a further hole put on another P nearby, which gave no clearly lower state with that hole trapped.", "With r²SCAN, VASP also relaxed the states that are stable or nearly so in a larger supercell, of 128 atoms whose images lie 15.4 Å apart, and corrected them likewise. That changed their energies by +0.18 eV at +1, +0.10 eV at 0, +0.11 eV at −1 and −0.03 eV at −2. HSE06 wasn't run in that cell, and its energies at those charges are given the same changes. A still larger cell might move a level by up to as much again, either way. Any other charge takes the change of the nearest one that was repeated.", "As the Fermi level rises through the gap, the defect's charge seems to go from +1 to 0, then −1, then −2. (+1/0) isn't settled, and came out 0.06 eV above the valence-band top and 2.20 eV below the conduction-band bottom. (0/−1) lies 0.61 eV above the valence-band top and 1.65 eV below the conduction-band bottom. (−1/−2) lies 1.14 eV above the valence-band top and 1.12 eV below the conduction-band bottom.", "At a charge of 0, with two unpaired electrons and 52% of the atoms' spin on one Au and two P, it has 4 P at 2.36 to 2.46 Å, where Ga had 4 P at 2.36 Å. At a charge of +1, with one unpaired electron and 62% of the atoms' spin on one Au and three P, it has 4 P at 2.36 to 2.44 Å, where Ga had 4 P at 2.36 Å. At a charge of −1, with one unpaired electron and 62% of the atoms' spin on one Au and two P, it has 4 P at 2.38 to 2.41 Å, where Ga had 4 P at 2.36 Å. At a charge of −2, it has 4 P at 2.36 to 2.40 Å, where Ga had 4 P at 2.36 Å.", "The defect's own relaxation in HSE06 gained 0.01 eV at +2, 0.01 eV at +1, 0.01 eV at 0, 0.00 eV at −1 and 0.00 eV at −2. At a charge of +1 a carrier has a wide orbital, which in so small a cell gains up to 0.12 eV too much by exchange with itself, so it may be bound that much less.", "At a charge of −2 the defect can capture a hole from the valence-band top, which frees 1.14 eV. The atoms then move, by 1.4 amu^½ Å in mass-weighted distance, and give 0.15 eV to phonons, so the emission peaks at 0.99 eV. Of that relaxation, 0.03 eV is the correction for the cell's size, mostly for the ions' polarisation beyond it. The motion and its forces are only those within the cell. By the forces that set off that motion, the phonons' mean energy is 31 meV, and so the Huang–Rhys factor is 4.9. That makes the band 0.16 eV wide at half its height in the cold, and 0.22 eV at 300 K. The two states' parabolas cross 1.6 eV up, which is the classical barrier to capture without light. Any error in HSE06's gap passes into these energies. Stiff modes rule the phonons' mean energy, so the Huang–Rhys factor is a lower bound. This isn't the light of a transition within Au's own d or f shells, which wasn't calculated. This hybrid's light, as it's calculated here, wasn't checked against measurement.", "Where Au has a partly filled d or f shell, its levels are less sure, since its starting structures and spins come from semilocal functionals, and a hybrid too can misplace such a shell.", "The search can miss holes that are trapped on separate anions, and the hybrid was given a further start for them only where its notes say so, on one choice of atoms. So a state with several holes may lie lower than any here, by some tenths of an eV or more, which would move or add levels on the valence band's side.", "A further hole began with its spin parallel to the others. "], "on DD-RSH-CAM": ["Our DFT code then relaxed the perfect cell and six of the defect's structures in DD-RSH-CAM, on the same lattice. The perfect cell's atoms hardly moved. The valence-band top is the perfect cell's highest level, moved by DD-RSH-CAM's step from its k-point to the true top, and the gap of 2.3 eV is DD-RSH-CAM's by our DFT code. DD-RSH-CAM's share of exact exchange falls from 100% at short range to 11% at long range, which is the inverse of the crystal's electronic permittivity, and is half way between at 0.4 Å.", "A carrier is widely spread in the hybrid. In so small a cell such a hole's exchange with itself and the size correction tend to make its level too deep, and it may really be shallow. The levels beside a charge of +1 aren't settled.", "A charge of +1 isn't counted, since its last carriers are probably the band's own, which only so small a cell holds near the defect.", "At each structure's end our DFT code searched for a lower electronic state, with the net spin free. The atoms were held in that search, so it can miss a state that is lower only once they have moved. For the states that count it found none more than 0.03 eV lower.", "At a charge of +1 the defect was also relaxed from this hybrid's state at a charge of 0, with a further hole put on another P nearby, which gave no clearly lower state with that hole trapped.", "With r²SCAN, VASP also relaxed the states that are stable or nearly so in a larger supercell, of 128 atoms whose images lie 15.4 Å apart, and corrected them likewise. That changed their energies by +0.18 eV at +1, +0.10 eV at 0, +0.11 eV at −1 and −0.03 eV at −2. DD-RSH-CAM wasn't run in that cell, and its energies at those charges are given the same changes. A still larger cell might move a level by up to as much again, either way. Any other charge takes the change of the nearest one that was repeated.", "As the Fermi level rises through the gap, the defect's charge seems to go from +1 to 0, then −1, then −2. (+1/0) isn't settled, and came out 0.14 eV above the valence-band top and 2.17 eV below the conduction-band bottom. (0/−1) lies 0.69 eV above the valence-band top and 1.62 eV below the conduction-band bottom. (−1/−2) lies 1.21 eV above the valence-band top and 1.10 eV below the conduction-band bottom.", "That puts (0/−1) 1.56 eV and (−1/−2) 1.02 eV below HSE06's conduction-band bottom.", "At a charge of 0, with two unpaired electrons and 60% of the atoms' spin on one Au and three P, it has 4 P at 2.37 to 2.46 Å, where Ga had 4 P at 2.36 Å. At a charge of +1, with one unpaired electron and 61% of the atoms' spin on one Au and three P, it has 4 P at 2.37 to 2.44 Å, where Ga had 4 P at 2.36 Å. At a charge of −1, with one unpaired electron and 62% of the atoms' spin on one Au and two P, it has 4 P at 2.38 to 2.41 Å, where Ga had 4 P at 2.36 Å. At a charge of −2, it has 4 P at 2.36 to 2.41 Å, where Ga had 4 P at 2.36 Å.", "The defect's own relaxation in DD-RSH-CAM gained 0.01 eV at +2, 0.01 eV at +1, 0.01 eV at 0, 0.01 eV at −1 and 0.00 eV at −2. At a charge of +1 a carrier has a wide orbital, which in so small a cell gains up to 0.19 eV too much by exchange with itself, so it may be bound that much less.", "At a charge of −2 the defect can capture a hole from the valence-band top, which frees 1.21 eV. The atoms then move, by 1.5 amu^½ Å in mass-weighted distance, and give 0.15 eV to phonons, so the emission peaks at 1.06 eV. Of that relaxation, 0.03 eV is the correction for the cell's size, mostly for the ions' polarisation beyond it. The motion and its forces are only those within the cell. By the forces that set off that motion, the phonons' mean energy is 31 meV, and so the Huang–Rhys factor is 4.9. That makes the band 0.16 eV wide at half its height in the cold, and 0.22 eV at 300 K. The two states' parabolas cross 1.8 eV up, which is the classical barrier to capture without light. Any error in DD-RSH-CAM's gap passes into these energies. Stiff modes rule the phonons' mean energy, so the Huang–Rhys factor is a lower bound. This isn't the light of a transition within Au's own d or f shells, which wasn't calculated. This hybrid's light, as it's calculated here, wasn't checked against measurement.", "Where Au has a partly filled d or f shell, its levels are less sure, since its starting structures and spins come from semilocal functionals, and a hybrid too can misplace such a shell.", "The search can miss holes that are trapped on separate anions, and the hybrid was given a further start for them only where its notes say so, on one choice of atoms. So a state with several holes may lie lower than any here, by some tenths of an eV or more, which would move or add levels on the valence band's side.", "A further hole began with its spin parallel to the others. "]}, "run_times": ["HSE06 single point, with a search for lower states, in our DFT code (54 atoms): 12 s on one H200.", "HSE06 relaxation, with a search for lower states, in our DFT code (54 atoms): 12 s on one H200.", "HSE06 band edges of the host in our DFT code (2 atoms): 6 s on 16 vCPUs (AMD EPYC).", "HSE06 relaxation, with a search for lower states, in our DFT code, 6 runs (54 atoms): 197 to 1,511 s each on 8 vCPUs (AMD EPYC, Intel Xeon).", "DD-RSH-CAM single point, with a search for lower states, in our DFT code (54 atoms): 23 s on one H200.", "DD-RSH-CAM relaxation, with a search for lower states, in our DFT code (54 atoms): 14 s on one H100.", "DD-RSH-CAM band edges of the host in our DFT code (2 atoms): 7 s on 16 vCPUs (AMD EPYC).", "DD-RSH-CAM relaxation, with a search for lower states, in our DFT code, 6 runs (54 atoms): 263 to 1,099 s each on 8 vCPUs (AMD EPYC, Intel Xeon).", "HSE06 single point, with a search for lower states, in our DFT code (54 atoms): 206 s on 8 vCPUs (Intel Xeon).", "DD-RSH-CAM single point, with a search for lower states, in our DFT code (54 atoms): 312 s on 8 vCPUs (AMD EPYC).", "HSE06 single point of a reference in our DFT code, 2 runs (1 to 4 atoms): 9 to 31 s each on 8 vCPUs (AMD EPYC).", "r²SCAN single point, with a search for lower states, in our DFT code, 4 runs (54 atoms): 64 to 247 s each on 8 vCPUs (Intel Xeon).", "r²SCAN single point of a reference in our DFT code, 2 runs (1 to 4 atoms): 3 s each on 8 vCPUs (AMD EPYC).", "G₀W₀ of the host in our DFT code (2 atoms): 8 s on 16 vCPUs (AMD EPYC).", "G₀W₀ of a doped supercell in our DFT code (54 atoms): 52 s on 16 vCPUs (AMD EPYC)."]}